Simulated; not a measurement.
{"formula": "MgScSe2", "space_group": "P-3m1", "property": "orbital make-up of the electronic states", "method": {"name": "r²SCAN, with Löwdin's projections of the states", "program": "our DFT code", "known_error": "In our tests on 61 crystals, our DFT code and VASP agreed within 0.05 eV on a centre and 1 point on a share nine times in ten, but another choice of orbitals often changes a share by 10 to 60% of itself, and typically moves a centre by 0.1 eV, or by 0.3 for an early metal's d and 0.7 for a metal's p."}, "notes": ["Our DFT code projects the states on free atoms' orbitals, made orthogonal by Löwdin's method, and our own script averages over energy, so counts and shares are approximate.", "A shell's centre is the mean energy of the middle 80% of its filled states, over all its element's atoms, and its marks are the means around their 10% and 90% points. Its count includes its share of the bonds, so a formally empty shell has one too.", "Energies are from the Fermi level, and states are counted down to −17 eV. A shell may have gaps between its marks, so its centre is a mean and needn't be a level. Weight in a distant band can pull a mark far out, and the centre too.", "Densities of states are of both spins, and are converged to about 5%, except beside narrow peaks and in dips. Those at the Fermi level are averaged over about 0.1 eV, so beside a steep edge they take in its tail.", "The rest of the states lies in shells that aren't named, such as most elements' outer s, or in no orbital, as between the atoms. Most metals' empty p shells aren't projected on, so their neighbours' counts and shares take in part of that weight.", "The d shell of Sc is wide enough to take in part of the neighbours' states, so its weight in the filled states and at the Fermi level can be too high.", "These states are calculated without spin–orbit coupling, which would split Se 4p."], "structure": {"cell": {"a": 3.854, "c": 19.072}, "sites": [["Mg", "1a", 0, 0, 0], ["Mg", "2d", "1/3", "2/3", 0.166], ["Sc", "1b", 0, 0, 0.5], ["Sc", "2d", "1/3", "2/3", 0.6619], ["Se", "2c", 0, 0, 0.2488], ["Se", "2d", "1/3", "2/3", 0.4177], ["Se", "2d", "1/3", "2/3", 0.9169]], "relaxed_in": "r²SCAN", "starting_structure": "a calculated one from the Alexandria database"}, "values": {"filled_shells": {"Sc 3d": {"electrons_per_atom": 2.0, "centre_eV": -3.23, "lower_mark_eV": null, "upper_mark_eV": -0.2}, "Se 4p": {"electrons_per_atom": 5.1, "centre_eV": -5.07, "lower_mark_eV": -6.8, "upper_mark_eV": -3.6}}, "states_at_the_fermi_level_per_eV_per_atom": 0.35, "mean_states_per_eV_per_atom_in_ranges_from_the_fermi_level": {"−1.5 to 0 eV": 0.16, "−0.3 to 0 eV": 0.32, "0 to 0.3 eV": 0.34, "0 to 1.5 eV": 0.78}, "shares_at_the_fermi_level_percent": {"Sc 3d": 85, "Se 4p": 6, "the rest": 9}, "states_at_the_fermi_level_per_eV_per_atom_of_its_element": {"Sc 3d": 1.2, "Se 4p": 0.045}}, "ground_state": {"method": "r²SCAN", "program": "our DFT code", "energy_above_hull_meV_per_atom": 38, "magnetic_order": "none"}, "notes_on_the_results": {"notes": ["Part of Sc 3d lies far down, among the s bands, which pull its lower mark down to −9.2 eV, so that isn't given as a value.", "Within 1.5 eV of the Fermi level the density of states, per eV and atom and averaged over about 0.1 eV, is highest (1.34) at the upper end of that range. Within 1.5 eV of the Fermi level it is lowest (0.069) at the lower end of that range."]}, "run_times": {"this_property": ["Our DFT code, r²SCAN single point with density of states (12 atoms, 363 k-points, 1,600-point k-mesh for the density of states): 24 s on 16 vCPUs (AMD EPYC)."]}}